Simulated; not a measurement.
{"formula": "S2Br2", "space_group": "Aea2", "property": "refractive index and optical absorption", "method": {"name": "r²SCAN+rVV10 by independent particles, moved to HSE06's gap, without excitons, local fields, phonons or spin–orbit coupling", "program": "dft", "known_error": "In our tests on three crystals of molecules or rare-gas atoms the refractive index was 6 to 9% too high, partly because their relaxed cells are denser than the measured ones."}, "notes": ["Local fields, which are strong in a molecule or a molecular ion, would lower the index most along its bonds, and can halve the birefringence.", "The onsets rest on HSE06's gap, which is too narrow in such crystals, and leave out excitons, which lower a real edge and so take back much of that error, or reverse it. In our two tests, that gap lay 0.3 and 0.4 eV above the measured edge of absorption.", "Coordinates of k are in the reciprocal axes of the conventional cell.", "The remaining notes are on the crystal's structure and ground state.", "In a crystal of molecules, the gap in r²SCAN+rVV10 was typically 35 to 45% narrower than by G₀W₀ in our tests."], "values": {"refractive_index_at_long_wavelengths": 2.28, "electronic_permittivity": 5.19, "refractive_index_at_589_nm": 2.47, "refractive_index_at_589_nm_by_polarisation": {"along a": 2.9, "along b": 2.08, "along c": 2.35}, "birefringence_at_long_wavelengths": 0.623, "birefringence_at_589_nm": 0.82, "abbe_number": 7.3, "onset_of_direct_absorption_at_1_per_μm_eV": 3.08, "onset_above_band_gap_eV": 0.2, "onset_of_direct_absorption_at_10_per_μm_eV": 3.12, "direct_absorption_at_589_nm_per_μm": 0, "efficiency_of_an_ideal_solar_cell_0.5_μm_thick_by_direct_absorption_percent": 3.4}, "structure": {"cell": {"a": 13.813, "b": 6.524, "c": 5.07}, "sites": [["S", "8b", 0.0458, 0.1117, 0], ["Br", "8b", 0.1644, 0.0627, 0.3083]], "relaxed_in": "r²SCAN+rVV10", "starting_structure": "a measured one from the Crystallography Open Database"}, "ground_state": {"method": "r²SCAN+rVV10", "program": "dft", "energy_above_hull_meV_per_atom": 0, "magnetic_order": "none"}, "notes_on_the_results": {"notes": ["Every transition is moved up by 0.79 eV, which makes the least direct gap 3.08 eV, as in HSE06. The band gap in HSE06 is 2.88 eV, and without phonons nothing is absorbed between the two.", "The transition across r²SCAN+rVV10's least direct gap, at a point near k = (0.5, 0.4, 0.4), is weak: its Kane energy 2|p|²/m is 0.16 eV, as a mean over polarisations (0.00 along a, 0.18 along b and 0.32 along c). The first transition at that point whose mean Kane energy is 1 eV or more lies 0.12 eV higher. But absorption is strong just above that gap, so the transition across the least direct gap doesn't describe the edge.", "Up to 10 eV, the mean ε₂, smoothed by 0.1 eV, has peaks of 7.8 at 4.1 eV, 4.7 at 5.4 eV and 4.1 at 7.0 eV.", "Sunlight (AM1.5G) offers 2.6 mA/cm² above the band gap of 2.88 eV, of which a film 500 nm thick on a mirror, with no reflection at its front, absorbs 1.5 by direct transitions. With only the radiative loss of a perfect absorber with that gap, a film's efficiency would be 3.4%."]}, "run_times": {"this_property": ["HSE06 single point with band energies (8 atoms, 50 k-points, bands at 8 k-points): 18 s on 16 vCPUs (AMD EPYC).", "r²SCAN+rVV10 single point with independent-particle optics (8 atoms, 72 k-points, 36-point k-mesh for the optics, 67 bands, k·p interpolation between the k-points): 27 s on 4 vCPUs (AMD EPYC).", "r²SCAN+rVV10 single point with independent-particle optics (8 atoms, 72 k-points, 1 k-point for the optics, 16 empty bands): 22 s on 4 vCPUs (AMD EPYC).", "Together these used 8.1 vCPU-minutes."]}}